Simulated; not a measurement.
{"formula": "GdScS3", "space_group": "Pnma", "property": "relaxed structure and ground state", "method": {"name": "r²SCAN", "program": "VASP 6.6.1", "in_general": "The crystal is relaxed with density functional theory in VASP, a plane-wave PAW code, using r²SCAN, a meta-GGA functional, with spin. DFT starts from a learned potential's guess (PET-MAD or PET-OMat) where that lies near the starting structure, and from the starting structure too where the guess goes far. A few collinear magnetic orders are tried wherever a moment survives, and the relaxation keeps the starting symmetry unless such an order lowers it. All this is at 0 K, for perfectly ordered crystals, without zero-point energy, spin–orbit coupling, a Hubbard U or long-range dispersion forces. VASP gives the energies, forces and stresses, and our own optimiser moves the atoms and the cell, with the stress corrected for the finite cutoff."}, "values": {"volume_Å3_per_atom": 21.56, "density_g_per_cm3": 4.6, "formation_energy_eV_per_atom": -2.291, "cohesive_energy_eV_per_atom": 5.66, "band_gap_eV": 2.04, "least_direct_gap_eV": 2.04, "magnetic_order": "antiferromagnetic", "net_spin_moment_μB_per_formula_unit": 0.0, "largest_atomic_spin_moment_μB": 6.97}, "structure": {"cell": {"a": 7.055, "b": 9.523, "c": 6.418}, "sites": [["Gd", "4c", 0.0991, 0.25, 0.4613], ["Sc", "4a", 0, 0, 0], ["S", "4c", 0.4548, 0.25, 0.6393], ["S", "8d", 0.1856, 0.5681, 0.677]], "relaxed_in": "r²SCAN", "starting_structure": "a measured one from the Crystallography Open Database", "before_relaxation": {"space_group": "Pnma", "cell": {"a": 7.036, "b": 9.457, "c": 6.383}, "sites": [["Gd", "4c", 0.0985, 0.25, 0.4626], ["Sc", "4a", 0, 0, 0], ["S", "4c", 0.4553, 0.25, 0.6385], ["S", "8d", 0.1849, 0.5669, 0.6752]]}}, "measured": ["Measured at an unlisted temperature: a = 7.036 Å, b = 9.457 Å and c = 6.383 Å (Jin et al., Journal of Solid State Chemistry 182, 1075, 2009; COD 1528608). The relaxed volume is 1.5% larger. In the measured cell, the relaxed fractional coordinates put every atom within 0.02 Å of its measured place."], "notes_on_the_results": {"notes": ["Relaxed GdScS₃: space group Pnma, 20 atoms in the primitive cell, 21.56 Å³ per atom, 4.60 g/cm³", "Neighbours: Gd has 8 S (6 at 2.76 to 2.94 and 2 at 3.39 Å) [1 more S at 3.99 Å]. Sc has 6 S (2 at 2.54, 2 at 2.56 and 2 at 2.58 Å) [ScS₆ octahedron]. S1 has 2 Sc at 2.56 Å and 2 Gd at 2.76 Å. S2 has 2 Sc at 2.54 and 2.58 Å and 3 Gd (1 at 2.80, 1 at 2.94 and 1 at 3.39 Å). The shortest Gd–Sc distance is 3.71 Å.", "Formation energy: −2.291 eV per atom, from ferromagnetic hcp Gd (space group P6_3/mmc), hcp Sc (space group P6_3/mmc, ferromagnetic in r²SCAN, unlike the real metal; the moments lower it by about 40 meV per atom) and orthorhombic S₈ (space group Fddd).", "Magnetism: undecided, since the lowest states are too close to rank with confidence. One has a net moment of 3.5 μB per formula unit, and the results here are for another, which is antiferromagnetic, with no net moment. Spins are parallel out to 4.45 Å, and opposed in all of the Gd–Gd pairs at 4.99 Å and in none at 5.12 Å. The spins form alternating (010) layers, 4.8 Å apart. The pairs that S bridges at over 140° are Gd–S–Gd at 6.12 Å (151°), all opposed. The moments within atomic spheres, whose radii are about 0.4 of each atom's shortest bond and so grow with it, are Gd ±6.97 μB.", "This is the lowest state found from 13 collinear starts. On the structure relaxed from parallel spins, rougher runs with fewer k-points give the states these energies in meV per Gd, by the share of Gd–Gd pairs that are opposed: this order (none at 4.45 Å, all at 4.99 Å, none at 5.12 Å and all at 6.12 Å), −0.5; none at 4.45 Å, half at 4.99 Å, all at 5.12 Å and half at 6.12 Å, −0.5; all at 4.45 Å, none at 4.99 Å, all at 5.12 Å and all at 6.12 Å, −0.4; none at 4.45 Å, half at 4.99 Å, none at 5.12 Å and half at 6.12 Å, −0.4; parallel, 0. With the full k-points, and relaxed only where that promised a gain, this state lies 0.5 meV per Gd below parallel spins. Relaxing this order promised next to no gain, so its structure is the one to which the parallel start relaxed. The gap depends on the order: in r²SCAN and on the same k-points, the other state, with a net moment of 3.5 μB per formula unit, has a gap that is 0.07 eV narrower. In the rougher runs, an opposed order at −0.3 meV per Gd has a gap in r²SCAN that is 0.13 eV wider than parallel spins'. The list leaves out further states, from −0.4 up.", "Band gap (r²SCAN): 2.04 eV, direct, at Γ."]}, "run_times": {"this_calculation": ["VASP, r²SCAN single point, 10 runs (20 atoms, spin-polarised, light settings): from 10 min to 17 min (both of those: 18 k-points) on 4 vCPUs (AMD EPYC), summing to 2.4 h.", "VASP, r²SCAN single point, 11 runs (spin-polarised): from 8.4 min to 23 min (both of those: 40 atoms, 9 k-points, light settings) on 16 vCPUs, summing to 2.9 h.", "The learned potential PET-OMat, finite-difference Hessian to precondition DFT's relaxation (20 atoms): 8 s on 4 vCPUs (AMD EPYC).", "VASP, r²SCAN relaxation (20 atoms, 18 k-points, spin-polarised, 4 steps): 27 min on 16 vCPUs (AMD EPYC).", "VASP, r²SCAN single point with band energies (20 atoms, 72 k-points, bands at 61 k-points, spin-polarised): 42 min on 16 vCPUs (AMD EPYC).", "Together these used 75 vCPU-hours."]}}